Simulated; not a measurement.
{"material": "amorphous SiO₂/largely crystalline HfO₂ with an oxide layer of 75% Ta and 25% Ba", "family": "dipole layers between amorphous silica and largely crystalline hafnia", "design": {"dopant": "Ta", "codopant": "Ba", "share": 25}, "added_cations_1e14_per_cm2": {"Ba": 1.81, "Ta": 5.44}, "method": "Learned potentials made this structure. NEP89 quenched the two films, and PET-MAD relaxed them, and then, with every mass set to 25 u, melted the middle of the stack at 5000 K, held it at 3200 K for 4.5 ps, cooled it to 1400 K in 9 ps and then to 100 K, and relaxed it. r²SCAN at 500 eV (PAW, Γ point, dipole correction) then relaxed it for up to 12 steps, towards 0.12 eV/Å. Atoms tagged 0 stayed where the potentials put them, and those tagged 2 moved as one body. The undoped stacks' and crystalline oxides' values were calculated beforehand in the DFT code, with the same PAW files. A threshold shift is the vacuum step of a blank, which is the same stack with a layer of HfO₂, less this stack's.", "check_against_measurements": "This method missed its check: for six elements, differences between mean shifts were 0.32 V off, where 0.25 was allowed and predicting no change gives 0.44. That supports a large change's direction, and not its size. The other quantities are unchecked. No measured shift was compared for Ba.", "limits": "There is no silicon channel, gate metal or fixed charge, and the layer was put at the interface by hand. The potentials have no explicit long-range electrostatics. PET-MAD's energies favour large dipoles more than r²SCAN's do, so it probably exaggerates differences between layers. The slab's free faces can set its gap. The melt's height is fixed by an assumed volume for each oxide, which the added thickness mostly repeats.", "note": "This is one small glass. Its step scatters from glass to glass by 0.6 to 1.2 V, depending on the layer, so only the mean of many is a prediction. A state's shares are as the DFT code divides it among the atoms, and another division would give other shares.", "zero_of_the_shifts": "The blank only adds HfO₂ to HfO₂, which should shift nothing, yet its vacuum step lies 0.26 ± 0.05 V from that of the stack with no layer, for an unknown cause. So the zero of these shifts is unsure by about that much, and those from the blank were mostly more negative than the measured ones.", "threshold_shift_of_all_cells_V": {"mean": -0.51, "standard_error": 0.082, "cells": 127, "mean_from_the_stack_with_no_layer": -0.246}, "r2SCAN": {"vacuum_step_hafnia_less_silica_eV": -2.637, "slab_gap_eV": 0.788, "highest_filled_state_shares": {"O": 0.93, "Si": 0.07, "Hf": 0.0, "Ta": 0.0, "Ba": 0.0}, "lowest_empty_state_shares": {"O": 0.36, "Si": 0.01, "Hf": 0.1, "Ta": 0.53, "Ba": 0.01}, "threshold_shift_V": 0.634, "largest_force_left_eV_per_angstrom": 0.082, "dopants": {"Ba": {"effective_coordination_number": 5.84, "oxygen_bond_angstrom": 2.746, "share_of_its_oxygens_on_Si": 0.38, "share_of_its_oxygens_on_Hf": 0.38}, "Ta": {"effective_coordination_number": 4.66, "oxygen_bond_angstrom": 1.924, "share_of_its_oxygens_on_Si": 0.12, "share_of_its_oxygens_on_Hf": 0.62}}, "Si_O_Si_bridges": 46, "oxygens_on_one_Si": 4, "O_O_bonds": 0}, "structure_from_the_learned_potentials": {"cell_angstrom": [10.5, 10.5, 31.0], "elements": "O O Si O Si Si Si O O O O Si O O O O O O O Si O Si O Si O Si Si O O Si O Si O O O O O Si O O Si O Si Si O O Si O O O O Si Si O O O Si O Si O O O O O O O O Si O Si Si O Hf O O Hf O Hf O O Hf O Hf O O O O O Hf Hf O O Hf O O O O Hf O O Hf O O O O O O O Hf Hf O O O O Hf O Hf O Hf Hf O O Hf Hf Hf O O Hf O O Hf O Hf O O O O Hf O Hf O O O O O O O Ta O O O O O O O Ta O Ta Ta O Ta Ba O O Ta O Ba O O", "tags": "0111000110110110100101010110110110111100010001011111101100011000100111012211111112222121122112112121121111221221212222211222112122222111221121211111111111111111111111111", "positions_angstrom": [[1.367, 3.552, 9.481], [1.0, 6.841, 13.624], [6.812, 4.997, 10.028], [4.749, 5.133, 13.132], [2.68, 0.043, 7.686], [1.785, 3.06, 7.985], [7.221, 2.867, 6.37], [4.75, 10.287, 12.613], [8.799, 9.763, 11.439], [1.906, 1.447, 7.918], [6.73, 0.934, 11.276], [4.236, 8.765, 12.63], [5.672, 4.278, 9.073], [1.461, 8.906, 18.308], [5.407, 7.689, 13.013], [3.459, 10.0, 9.032], [2.976, 3.54, 13.837], [0.466, 3.497, 7.06], [2.461, 7.602, 9.011], [1.574, 2.752, 13.576], [6.526, 1.433, 5.968], [1.701, 8.041, 14.452], [8.234, 2.994, 7.722], [8.015, 0.34, 10.446], [9.153, 5.465, 6.992], [5.849, 6.213, 12.544], [9.47, 2.56, 14.606], [6.089, 9.77, 7.202], [0.412, 3.36, 14.506], [5.783, 1.041, 12.524], [8.081, 5.749, 9.31], [10.263, 9.179, 11.2], [1.172, 2.926, 12.024], [5.876, 3.805, 6.582], [1.813, 1.182, 13.974], [1.332, 5.517, 11.317], [5.963, 6.089, 10.935], [1.766, 4.003, 10.944], [10.291, 7.312, 8.305], [7.688, 7.738, 7.78], [4.943, 3.433, 7.893], [9.759, 1.065, 13.967], [8.811, 6.591, 8.113], [9.366, 3.856, 6.84], [3.839, 0.305, 6.538], [3.694, 8.369, 11.168], [5.399, 0.698, 6.935], [3.376, 3.968, 11.183], [9.023, 1.414, 9.927], [9.074, 2.465, 16.15], [3.034, 8.556, 13.704], [0.278, 6.308, 12.252], [8.184, 4.552, 12.645], [5.242, 8.067, 8.992], [7.509, 4.09, 11.227], [10.278, 3.944, 19.576], [3.756, 8.474, 9.564], [8.5, 3.417, 5.45], [6.584, 8.789, 8.37], [4.968, 2.444, 12.507], [7.216, 5.723, 13.26], [1.533, 9.385, 7.389], [3.312, 3.668, 7.683], [7.314, 9.8, 9.419], [6.634, 1.134, 13.899], [0.505, 9.265, 9.782], [5.182, 1.82, 8.125], [0.56, 0.145, 13.696], [8.367, 3.327, 13.691], [4.082, 3.753, 12.612], [1.046, 8.33, 8.568], [0.726, 9.968, 12.261], [8.357, 9.555, 24.016], [4.859, 0.49, 25.543], [1.266, 4.035, 21.78], [1.375, 10.466, 20.307], [3.088, 9.347, 20.316], [4.801, 5.275, 20.148], [8.316, 9.183, 21.933], [1.697, 5.626, 17.891], [10.084, 2.744, 21.382], [10.104, 5.423, 23.734], [1.352, 4.304, 24.02], [3.107, 0.167, 23.731], [3.105, 5.414, 23.725], [3.1, 4.018, 19.948], [10.107, 0.172, 23.723], [9.633, 5.232, 12.536], [1.455, 5.248, 19.968], [6.606, 6.89, 25.116], [1.354, 0.489, 25.544], [5.912, 1.941, 19.541], [4.742, 0.107, 20.23], [1.352, 2.931, 25.494], [1.267, 9.216, 21.942], [8.43, 3.886, 21.95], [4.851, 2.932, 25.498], [8.169, 5.948, 19.127], [3.104, 2.888, 23.538], [4.983, 9.303, 21.864], [6.655, 2.819, 21.443], [8.354, 5.743, 25.55], [6.142, 6.902, 19.49], [1.3, 1.469, 21.681], [1.205, 6.729, 21.365], [10.334, 1.404, 19.586], [10.105, 8.146, 23.537], [6.605, 8.144, 23.533], [6.599, 8.031, 21.428], [10.106, 6.893, 25.122], [4.856, 5.741, 25.539], [4.924, 6.739, 21.67], [10.107, 2.896, 23.536], [8.156, 1.734, 18.455], [3.107, 6.888, 25.112], [3.106, 8.14, 23.529], [10.107, 1.639, 25.118], [6.607, 0.171, 23.726], [6.607, 1.637, 25.121], [3.08, 2.592, 21.401], [8.262, 1.472, 21.213], [8.357, 0.489, 25.544], [1.356, 9.554, 24.015], [3.106, 1.637, 25.122], [10.009, 7.943, 21.457], [4.88, 4.051, 21.814], [8.355, 8.184, 25.489], [3.094, 7.772, 21.467], [4.855, 8.182, 25.487], [8.358, 2.931, 25.491], [4.855, 4.3, 24.019], [6.607, 5.419, 23.728], [8.356, 4.306, 24.021], [8.235, 4.258, 17.899], [3.018, 1.231, 19.773], [4.55, 9.636, 18.35], [1.358, 8.183, 25.488], [4.857, 9.554, 24.015], [3.194, 6.523, 19.829], [8.493, 0.127, 19.728], [1.358, 5.742, 25.545], [4.832, 10.285, 15.467], [6.601, 2.892, 23.54], [8.005, 9.703, 15.092], [7.758, 7.43, 17.728], [10.175, 7.593, 11.538], [5.196, 4.4, 18.073], [9.862, 2.689, 18.015], [9.978, 7.525, 16.332], [4.831, 1.525, 21.716], [2.083, 7.478, 15.925], [9.392, 10.041, 17.724], [0.787, 9.404, 14.755], [6.694, 9.53, 19.903], [6.846, 9.695, 17.225], [6.579, 3.113, 18.174], [10.062, 9.403, 20.105], [0.901, 7.327, 17.574], [5.778, 8.263, 18.036], [8.325, 6.778, 21.001], [6.454, 0.441, 15.632], [3.63, 5.221, 16.11], [6.815, 4.358, 19.999], [10.158, 6.671, 19.071], [8.62, 8.855, 16.627], [4.991, 7.27, 16.796], [2.656, 0.234, 16.783], [6.117, 2.093, 16.623], [0.98, 2.336, 17.334]]}, "structure_after_r2SCAN": {"cell_angstrom": [10.5, 10.5, 31.0], "elements": "O O Si O Si Si Si O O O O Si O O O O O O O Si O Si O Si O Si Si O O Si O Si O O O O O Si O O Si O Si Si O O Si O O O O Si Si O O O Si O Si O O O O O O O O Si O Si Si O Hf O O Hf O Hf O O Hf O Hf O O O O O Hf Hf O O Hf O O O O Hf O O Hf O O O O O O O Hf Hf O O O O Hf O Hf O Hf Hf O O Hf Hf Hf O O Hf O O Hf O Hf O O O O Hf O Hf O O O O O O O Ta O O O O O O O Ta O Ta Ta O Ta Ba O O Ta O Ba O O", "tags": "0111000110110110100101010110110110111100010001011111101100011000100111012211111112222121122112112121121111221221212222211222112122222111221121211111111111111111111111111", "positions_angstrom": [[1.367, 3.552, 9.481], [0.906, 6.622, 13.715], [6.838, 4.952, 10.013], [4.747, 4.947, 13.116], [2.68, 0.043, 7.686], [1.785, 3.06, 7.985], [7.221, 2.867, 6.37], [4.666, 10.124, 12.8], [8.736, 9.3, 11.435], [1.906, 1.447, 7.918], [6.774, 0.59, 11.507], [4.215, 8.581, 12.679], [5.672, 4.278, 9.073], [1.244, 8.423, 18.423], [5.401, 7.514, 13.048], [3.459, 10.0, 9.032], [2.994, 3.291, 13.819], [0.466, 3.497, 7.06], [2.461, 7.602, 9.011], [1.589, 2.501, 13.544], [6.526, 1.433, 5.968], [1.679, 7.784, 14.513], [8.234, 2.994, 7.722], [8.081, 0.116, 10.607], [9.153, 5.465, 6.992], [5.865, 6.044, 12.567], [9.456, 2.341, 14.569], [6.089, 9.77, 7.202], [0.418, 3.108, 14.476], [5.791, 0.803, 12.692], [8.081, 5.749, 9.31], [10.279, 8.987, 11.186], [1.212, 2.668, 11.992], [5.876, 3.805, 6.582], [1.804, 0.941, 13.99], [1.516, 5.275, 11.515], [5.986, 5.997, 10.963], [1.836, 3.786, 10.974], [10.291, 7.312, 8.305], [7.688, 7.738, 7.78], [4.943, 3.433, 7.893], [9.731, 0.787, 14.085], [8.811, 6.591, 8.113], [9.366, 3.856, 6.84], [3.839, 0.305, 6.538], [3.718, 8.328, 11.173], [5.399, 0.698, 6.935], [3.451, 3.636, 11.172], [9.16, 1.178, 10.349], [9.026, 2.315, 16.116], [3.004, 8.246, 13.728], [0.35, 6.107, 12.258], [8.212, 4.37, 12.587], [5.242, 8.067, 8.992], [7.53, 3.98, 11.16], [9.973, 3.433, 19.557], [3.756, 8.474, 9.564], [8.5, 3.417, 5.45], [6.584, 8.789, 8.37], [5.11, 2.277, 12.643], [7.235, 5.515, 13.264], [1.533, 9.385, 7.389], [3.312, 3.668, 7.683], [7.314, 9.8, 9.419], [6.558, 0.829, 14.133], [0.505, 9.265, 9.782], [5.182, 1.82, 8.125], [0.546, -0.099, 13.756], [8.401, 3.113, 13.609], [4.14, 3.528, 12.621], [1.046, 8.33, 8.568], [0.677, 9.738, 12.327], [8.08, 8.747, 24.061], [4.582, -0.318, 25.588], [0.989, 3.312, 21.781], [1.082, 9.77, 20.287], [2.835, 8.69, 20.408], [4.558, 4.581, 20.188], [8.054, 8.365, 22.05], [1.516, 5.119, 17.86], [9.821, 2.045, 21.385], [9.827, 4.615, 23.78], [1.075, 3.496, 24.065], [2.83, -0.641, 23.777], [2.828, 4.606, 23.77], [2.834, 3.358, 19.988], [9.83, -0.636, 23.769], [9.648, 5.071, 12.459], [1.227, 4.628, 19.966], [6.33, 6.082, 25.162], [1.078, -0.319, 25.59], [5.744, 1.237, 19.56], [4.497, -0.606, 20.307], [1.075, 2.123, 25.539], [0.96, 8.507, 21.94], [8.163, 3.122, 21.996], [4.574, 2.124, 25.543], [8.025, 5.403, 19.121], [2.827, 2.08, 23.583], [4.717, 8.536, 21.916], [6.392, 2.083, 21.47], [8.077, 4.935, 25.596], [5.953, 6.264, 19.468], [1.01, 0.759, 21.685], [0.962, 6.035, 21.392], [10.071, 0.843, 19.552], [9.828, 7.338, 23.582], [6.328, 7.336, 23.579], [6.372, 7.308, 21.471], [9.829, 6.085, 25.168], [4.579, 4.933, 25.584], [4.694, 6.007, 21.686], [9.83, 2.088, 23.582], [7.97, 1.252, 18.287], [2.83, 6.08, 25.158], [2.829, 7.332, 23.574], [9.83, 0.831, 25.163], [6.33, -0.637, 23.772], [6.33, 0.829, 25.167], [2.796, 1.89, 21.414], [7.991, 0.763, 21.104], [8.08, -0.319, 25.589], [1.079, 8.746, 24.061], [2.829, 0.829, 25.167], [9.742, 7.312, 21.457], [4.589, 3.305, 21.851], [8.078, 7.376, 25.535], [2.86, 7.073, 21.501], [4.578, 7.374, 25.532], [8.081, 2.123, 25.537], [4.578, 3.491, 24.064], [6.33, 4.611, 23.773], [8.079, 3.498, 24.067], [7.874, 3.786, 17.916], [2.767, 0.551, 19.79], [4.381, 8.996, 18.396], [1.081, 7.375, 25.534], [4.58, 8.745, 24.061], [2.964, 5.872, 19.851], [8.183, -0.414, 19.469], [1.081, 4.934, 25.591], [4.748, 9.693, 15.584], [6.324, 2.084, 23.586], [7.749, 9.137, 15.148], [7.712, 7.013, 17.852], [10.431, 7.378, 11.417], [4.894, 3.822, 18.133], [9.698, 2.201, 17.986], [9.882, 7.033, 16.335], [4.561, 0.801, 21.75], [2.017, 7.184, 16.005], [9.394, 9.628, 17.574], [0.801, 9.167, 14.837], [6.471, 8.863, 20.013], [6.859, 9.313, 17.49], [6.322, 2.573, 18.253], [9.673, 8.84, 20.125], [0.778, 6.842, 17.596], [5.723, 7.729, 18.098], [8.104, 6.06, 21.024], [6.312, -0.049, 15.753], [3.556, 4.865, 16.075], [6.527, 3.662, 20.084], [9.994, 6.16, 19.081], [8.532, 8.368, 16.632], [5.085, 6.782, 16.74], [2.556, -0.171, 16.902], [5.787, 1.563, 16.728], [0.849, 1.835, 17.416]]}, "run_times": ["melt and quench of 2 cells with the learned potential PET-MAD, 64 runs (169 atoms): 2,035 to 5,130 s each on 4 vCPUs (AMD EPYC, Intel Xeon).", "r²SCAN relaxation, 128 runs (169 atoms): 124 to 1,449 s each on 16 vCPUs (AMD EPYC, Intel Xeon).", "HSE06 single point, 4 runs (169 atoms): 440 to 736 s each on 16 vCPUs (AMD EPYC, Intel Xeon)."]}